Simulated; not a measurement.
{"title": "an adsorbed TaBr₂ taking Br from the terrace, and leaving as TaBr₃, on Ta(110) with 1 Br on the cell's terrace", "sort": "a metal adatom's uptake of a ligand, and its desorption", "process": "chemical etching, by neutral molecules or atoms in a vacuum, with no ions, light or solvent", "equation": "*TaBr₂ + *Br → TaBr₃(g)", "notation": "A star marks an atom or group that is bound to the metal, and (g) one molecule in the gas. The adatom is written with every ligand that touches it, whether or not that also touches the terrace.", "surface": "Ta(110), with one Ta adatom as *TaBr₂, and 1 further Br on the terrace in each cell (0.8 per nm²). A learned potential relaxed 240 arrangements, and DFT 3 of the lowest that have just those ligands on the adatom, a further Br near it and a whole terrace. The lowest that kept those ligands and the terrace in DFT is used, and another form may be lower.", "series": [{"series": "A metal's adatom takes a ligand from the terrace and desorbs (the element that it takes: Br; the atoms of that element that it already has: 2; its other ligands, which are O atoms: 0; the atoms of that element on the cell's terrace: 1)", "what_changes": "the metal and its face", "here": "Ta on Ta(110)"}, {"series": "A metal's adatom takes a ligand from the terrace and desorbs (the metal and its face: Ta on Ta(110); the atoms of that element that it already has: 2; its other ligands, which are O atoms: 0; the atoms of that element on the cell's terrace: 1)", "what_changes": "the element that it takes", "here": "Br"}, {"series": "A metal's adatom takes a ligand from the terrace and desorbs (the metal and its face: Ta on Ta(110); the element that it takes: Br; its other ligands, which are O atoms: 0; the atoms of that element on the cell's terrace: 1)", "what_changes": "the atoms of that element that it already has", "here": 2}, {"series": "A metal's adatom takes a ligand from the terrace and desorbs (the metal and its face: Ta on Ta(110); the element that it takes: Br; the atoms of that element that it already has: 2; its other ligands, which are O atoms: 0)", "what_changes": "the atoms of that element on the cell's terrace", "here": 1}], "method": {"slab": "The slab was cut from the bulk crystal, with 4 atomic layers. The lowest 2 are held at the bulk's places. For this record DFT relaxed all but the 32 held atoms of the slab's 68 (Ta₆₅Br₃), in a periodic cell of 11.41 by 11.41 Å at 109° (1.23 nm²) that is 22.5 Å high.", "dft": "Plane-wave PAW DFT, with a cutoff of 510 eV (around which the plane waves fade out), a 3×3 mesh of k-points shifted from Γ by 0.5 and 0.5 of a step, Gaussian smearing of 0.2 eV and a dipole correction. Each gas is one molecule in a box, at the same cutoff. Structures were converged on r²SCAN+rVV10's own forces, to 0.03 eV/Å unless a doubt says otherwise, by our optimiser, in which a learned potential only chooses the next point. Each energy is then a single point with a search for lower electronic states, magnetic ones included. The values in rev-vdW-DF2 and RPBE are such single points on r²SCAN+rVV10's structures, and not those methods' own minima or saddles. RPBE has no dispersion term, so can put a state that dispersion binds, as it does a large adsorbed molecule, far too high.", "search": "Paths were searched with the potential PET-MAD (PET-MAD-S 1.6, learned from r²SCAN without spin), with D3(BJ) added. From 2 choices of reacting atoms it relaxed 282 poses with the bonds half made, tried to climb from 1 of them to saddles, and drove the bonds from 30 other starts, and found 12 paths, repeats included. The choices were of these sorts: with Br pulled along the terrace; with Br pulled off the terrace. 2 of the lowest paths were then tried in DFT. A path, or another reaction altogether, may exist. Beside those counts, a second search from 20 new starts, with another learned potential, offered DFT one further path.", "zero_point_terms": "They are harmonic, from the vibrations of 9 atoms at and around the reacting bonds, with all the others held.", "warnings": "The optimiser's points go through the program's interface for dynamics, which can warn of a trajectory's energy whenever the search jumps to an unrelated structure. A real change of electronic state at a given structure shows against its single point, and is then listed as a doubt."}, "known_errors": ["This sort of step hasn't been checked against measurements. In a related check of 14 measured bonds of H, O, Cl and I atoms to metals, r²SCAN+rVV10 overbound by a mean 12% (28% in the four with a halogen), where RPBE erred by 5%.", "In 25 such steps whose site and path were searched again, from other seeds and harder, the barrier moved by a mean 0.09 eV (16%). It fell by 0.1 to 0.2 eV in four, and rose by 0.1 to 0.5 eV in six. ", "Energies are electronic ones, extrapolated to no smearing, with no zero-point, thermal or entropy terms and no spin–orbit coupling. They hold for this slab and coverage, and the slab's size wasn't varied for this case.", "The adatom stands for one that a step edge, an ion or earlier etching has supplied, and the cost of making it isn't included. Real metals often etch through a thicker reacted layer, or as dimers and trimers, which weren't calculated."], "doubts": ["The leaving molecule has an open shell, for which semilocal DFT without spin–orbit coupling is less sure. That bears only on the energies to the gas."], "reacting_bonds": {"mechanism_searched": "The adatom binds one more Br, which may also stay bound to the terrace. The path ends at the adsorbed TaBr₃, if that has a minimum, and the desorption is then given only as an energy.", "bonds_to_form": ["Ta65–Br68"], "bonds_free_to_break_or_stay": ["Ta63–Br68", "Ta59–Br68", "Ta62–Br68", "Ta58–Br68"]}, "outcome": "No path for this step was found, so the barrier is unknown. The search ended thus: “It reacted in another way first.” The product is the lowest that a separate search with the potential found, relaxed by DFT.", "values": [{"quantity": "barrier", "definition": "No path was found.", "eV": null}, {"quantity": "reaction energy", "definition": "The energy of the products apart less that of the surface before the step. It's negative where the step releases energy.", "eV": {"r²SCAN+rVV10": 6.62, "rev-vdW-DF2": 6.08, "RPBE": 4.22}, "agreement": "The slab's 2 methods with dispersion agree on the sign, and span 0.54 eV, or 8% of r²SCAN+rVV10's value. RPBE, without dispersion, has the same sign as r²SCAN+rVV10.", "zero_point_term_to_add_eV": {"r²SCAN+rVV10": -0.03}}, {"quantity": "reaction energy to the lowest adsorbed product found", "definition": "The energy of the lowest adsorbed product of a separate search, to which no path was calculated, less that of the surface before the step. In it the adatom is on 3 terrace atoms, and has Br at 2.77 Å (on 3 terrace atoms), Br at 2.83 Å (on 3 terrace atoms) and Br at 2.89 Å (on 3 terrace atoms).", "eV": {"r²SCAN+rVV10": 0.58, "rev-vdW-DF2": 0.48, "RPBE": 0.57}, "agreement": "The slab's 2 methods with dispersion agree on the sign, and span 0.10 eV, or 17% of r²SCAN+rVV10's value. RPBE, without dispersion, has the same sign as r²SCAN+rVV10."}, {"quantity": "desorption energy from the lowest adsorbed product found", "definition": "The energy of the products apart less that of this adsorbed product. No barrier to it was searched for.", "eV": {"r²SCAN+rVV10": 6.04, "rev-vdW-DF2": 5.6, "RPBE": 3.64}, "agreement": "The slab's 2 methods with dispersion agree on the sign, and span 0.44 eV, or 7% of r²SCAN+rVV10's value. RPBE, without dispersion, has the same sign as r²SCAN+rVV10."}], "states": {"about": "All of these are r²SCAN+rVV10's, unless a key names another method. An atom's number is its place in the cell, and a bonded neighbour is any atom within about 1.3 times the sum of the covalent radii, which at a saddle can be a mere contact. Energies count from the surface before the step, with any arriving gas far away. Atoms' moments are Hirshfeld's. Where a molecule has no bound empty level, its LUMO is a state of its box. A d band's centre is taken from 10 eV below the Fermi level to 5 eV above. The dipole is the whole cell's, and is positive where its positive end is on top.", "in_order": [{"state": "the surface before the step", "is": "a minimum", "energy_eV": 0.0, "lengths_Å": {"Ta65–Br68": 5.35, "Ta63–Br68": 2.67, "Ta59–Br68": 2.94, "Ta62–Br68": 3.16, "Ta58–Br68": 2.66}, "bonded_neighbours_Å": {"Ta58": "Br68 2.66, 10 Ta at 2.74 to 3.59", "Ta59": "10 Ta at 2.77 to 3.29, Br68 2.94", "Ta62": "10 Ta at 2.78 to 3.33, Br68 3.16", "Ta63": "Br68 2.67, 10 Ta at 2.77 to 3.59", "Ta65": "Ta64 2.57, Ta49 2.68, Ta61 2.75, Ta52 3.24, Br66 2.77, Br67 2.88", "Br68": "Ta58 2.66, Ta63 2.67, Ta59 2.94, Ta62 3.16"}, "bader_charges_e": {"Ta58": 0.05, "Ta59": 0.04, "Ta62": -0.03, "Ta63": 0.05, "Ta65": 0.17, "Br68": -0.66}, "moments_muB": {"cell": 0.34, "Ta58": 0.0, "Ta59": -0.01, "Ta62": -0.02, "Ta63": -0.01, "Ta65": 0.44, "Br68": 0.0}, "work_function_eV": 4.07, "d_band_centres_from_the_fermi_level_eV": {"Ta58": 0.52, "Ta59": 0.64, "Ta62": 0.58, "Ta63": 0.5, "Ta65": 0.56}, "dipole_e_Å": 0.65}, {"state": "the surface after the step", "is": "a minimum", "bonded_neighbours_Å": {"Ta58": "10 Ta at 2.78 to 3.30", "Ta59": "10 Ta at 2.78 to 3.29", "Ta62": "10 Ta at 2.78 to 3.29", "Ta63": "10 Ta at 2.78 to 3.29"}, "bader_charges_e": {"Ta58": -0.13, "Ta59": -0.13, "Ta62": -0.13, "Ta63": -0.13}, "work_function_eV": 4.98, "dipole_e_Å": 0.04}, {"state": "the leaving gas", "is": "a molecule of TaBr₃", "lengths_Å": {"Ta65–Br68": 2.4}, "bonded_neighbours_Å": {"Ta65": "Br68 2.40, Br66 2.42, Br67 2.42", "Br68": "Ta65 2.40"}, "bader_charges_e": {"Ta65": 1.58, "Br68": -0.52}, "moments_muB": {"molecule": 2.0, "Ta65": 1.83}, "homo_lumo_gap_eV": {"r²SCAN+rVV10": 0.91}}]}, "structures": {"about": "Positions in Å of the reacting groups and the atoms that hold them, with the vacuum along +z. The minima and saddles are r²SCAN+rVV10's. The slab is periodic in its plane, so two bonded atoms may be printed a cell apart.", "the surface before the step": "Ta49 3.77 5.44 12.90; Ta52 4.71 2.58 12.97; Ta53 6.70 5.44 12.95; Ta57 -1.96 5.41 12.93; Ta58 -2.96 7.95 12.94; Ta59 -0.04 0.03 12.95; Ta60 -1.00 2.63 13.01; Ta61 1.00 5.46 12.92; Ta62 -0.05 8.14 12.91; Ta63 3.00 0.06 12.95; Ta64 1.85 2.59 12.76; Ta65 2.46 4.05 14.78; Br66 5.20 4.28 15.04; Br67 -0.39 4.40 15.08; Br68 1.74 -1.25 14.91", "the surface after the step": "Ta49 -7.61 5.38 12.88; Ta52 0.95 13.45 12.89; Ta53 -4.75 5.38 12.89; Ta57 -1.90 5.38 12.89; Ta58 -2.85 8.07 12.89; Ta59 -3.80 10.76 12.88; Ta60 -4.75 13.44 12.89; Ta61 0.95 5.38 12.89; Ta62 0.00 8.07 12.89; Ta63 -0.95 10.76 12.89; Ta64 -1.90 13.45 12.88"}, "run_times": ["search for an adatom's site with the learned potential PET-MAD and D3(BJ), 2 runs (68 atoms): 361 to 447 s each on 16 vCPUs (AMD EPYC).", "r²SCAN+rVV10 relaxation, with the learned potential PET-MAD choosing the steps, 4 runs (64 to 68 atoms): 347 to 691 s each on 16 vCPUs (AMD EPYC 9755, Intel Xeon 6975P-C).", "r²SCAN+rVV10 single point, with a search for lower electronic states, 4 runs (64 to 68 atoms): 1,472 to 8,087 s each on 16 vCPUs (Intel Xeon, Intel Xeon 6975P-C).", "r²SCAN+rVV10 relaxations of a molecule in the DFT code, from several shapes and spins (4 atoms): 1,211 s on 8 vCPUs (AMD EPYC 9755).", "search for the step's paths with the learned potential PET-MAD and D3(BJ), 2 runs (68 atoms): 871 to 1,206 s each on 16 vCPUs (AMD EPYC, Intel Xeon).", "starts for a second search with the learned potential PET-MAD and D3(BJ), 2 runs (68 atoms): 158 to 209 s each on 8 vCPUs (AMD EPYC).", "searches for saddles and their ends with a learned potential, and not DFT, 2 runs (68 atoms): 30 to 49 s each on one shared H100.", "single points on a second search's paths with the learned potential PET-MAD and D3(BJ), 2 runs (68 atoms): 33 to 37 s each on 4 vCPUs (AMD EPYC).", "r²SCAN+rVV10 relaxation, with the learned potential PET-MAD choosing the steps, 4 runs (68 atoms): 1,275 to 2,188 s each on 32 vCPUs (AMD EPYC 9755, Intel Xeon).", "r²SCAN+rVV10 single point, with a search for lower electronic states, 4 runs (68 atoms): 962 to 2,652 s each on 32 vCPUs (AMD EPYC 9755, Intel Xeon).", "r²SCAN+rVV10 search for saddles and their ends in the DFT code, with the learned potential PET-MAD choosing the steps, 2 runs (68 atoms): 42,440 to 54,698 s each on 32 vCPUs (AMD EPYC, Intel Xeon).", "search for the lowest product with the learned potential PET-MAD and D3(BJ) (68 atoms): 70 s on 16 vCPUs (Intel Xeon).", "r²SCAN+rVV10 relaxation of a molecule in the DFT code, with the learned potential PET-MAD choosing the steps, 2 runs (4 atoms): 168 to 690 s each on 8 vCPUs (AMD EPYC 9755, Intel Xeon).", "r²SCAN+rVV10 single point of a molecule in the DFT code, with a search for lower electronic states, 2 runs (4 atoms): 41 to 59 s each on 8 vCPUs (AMD EPYC 9755, Intel Xeon).", "rev-vdW-DF2 single point of a molecule in the DFT code, with a search for lower electronic states (4 atoms): 39 s on 8 vCPUs (AMD EPYC).", "RPBE single point of a molecule in the DFT code, with a search for lower electronic states (4 atoms): 22 s on 8 vCPUs (AMD EPYC).", "rev-vdW-DF2 single point, with a search for lower electronic states, 2 runs (68 atoms): 451 to 499 s each on 32 vCPUs (AMD EPYC 9755, Intel Xeon 6975P-C).", "RPBE single point, with a search for lower electronic states, 2 runs (68 atoms): 399 to 514 s each on 32 vCPUs (AMD EPYC 9755).", "rev-vdW-DF2 single point, with a search for lower electronic states (64 atoms): 756 s on 16 vCPUs (Intel Xeon 6975P-C).", "RPBE single point, with a search for lower electronic states (64 atoms): 941 s on 16 vCPUs (AMD EPYC 9755).", "r²SCAN+rVV10 force constants by finite differences in the DFT code (64 atoms): 2,677 s on 16 vCPUs (AMD EPYC 9755).", "r²SCAN+rVV10 force constants by finite differences in the DFT code (4 atoms): 148 s on 8 vCPUs (AMD EPYC).", "r²SCAN+rVV10 force constants by finite differences in the DFT code (68 atoms): 5,083 s on 32 vCPUs (Intel Xeon 6975P-C)."]}